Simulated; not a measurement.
{"property": "binding energies and charge levels of a defect pair", "host": "bulk hexagonal BN", "formula": "BN", "space_group": "P6_3/mmc", "defect": "C on a site of B next to C on a site of N", "symbol": "C_B–C_N", "method": "The defects' values and the gaps are calculated by DFT, and not measured. The main ones are the hybrid HSE06's, with PBE0's and r²SCAN's beside them where those were obtained. The program is the DFT code, a plane-wave PAW code, at 420 eV, with one mean-value k-point in each supercell. In every functional the cell is held at the measured lattice, and the host's sites and the distances between them are r²SCAN's. At each charge r²SCAN relaxed many starts in the small cell (sites, bonds made or broken, spins and random moves), and the best of those in the main cell. HSE06 then relaxed the best few at the charges that might be stable, with further starts where a carrier might settle on one atom. PBE0, whose gap is wider, relaxed HSE06's lowest states again. Charged cells have Kumagai and Oba's correction (Phys. Rev. B 89, 195205), by our own code, with the static permittivity. Band edges are the perfect crystal's in the same functional, a hybrid's from a coarse mesh plus r²SCAN's change to a fine one, and they aren't shifted to the measured gap. As a check of the size, r²SCAN's lowest structures were relaxed again in the large cell. There is no spin–orbit coupling, dispersion term or vibrational energy. Each run's spin is collinear and fixed. Open shells with no net spin were tried only on dangling bonds in a covalent crystal, or where some moments had turned over by themselves. Holes on separate anions were mostly tried only with parallel spins, so their net spin is undecided.", "known_error": "Against 60 measured levels of pairs, most of them in Si and none a deep one in an oxide, this method's HSE06 missed by 0.09 eV on average and by at most 0.42, so close levels or spins may be in the wrong order, and 14 of the 60 came out metastable or at or beyond a band's edge. Against 18 measured binding energies HSE06 missed by 0.21 eV on average and by at most 0.74, nearly always binding too strongly. Other functionals' values weren't checked against measurements. Levels in wide-gap oxides and nitrides are probably less sure, since they move with the share of exact exchange. The large cell moved about 95% of r²SCAN's levels and bindings by 0.09 eV or less, though it tends to move a layered host's further. Searching 61 defects again, with three times the random moves, found a lower state in HSE06 for 5 of them, by 0.2 to 0.5 eV, and at 7 of 183 stable charges.", "definitions": "The two parts are nearest neighbours of their kinds of site, and an interstitial lies beside its partner or on an atom beside it. A binding energy is the separate parts' energy less the pair's, so it's positive where they attract. At a fixed charge the parts share it in the cheapest way that their counted states allow, which may leave a hole (h⁺) or an electron (e⁻) to the crystal. At a given Fermi level each has its own stable charge, and electrons come and go at that level. A neutral defect is the lowest of its neutral state and its charged ones with their carriers given to the crystal, at the band's edge or self-trapped. Each charge has the lowest sites, shape and spin that were found for it, so a level may join states on unlike sites. Levels are thermodynamic. Stable charges, structures and unlabelled values are HSE06's. A level at or just beyond an edge is of a localised state, and may lie inside the real gap, above all where HSE06's is too narrow. Another functional's values are for the same charges, from its own valence band, and may lie outside its own gap. They're left out where no such state was obtained in it, or its lowest isn't counted. A state isn't counted if a carrier has over 30% of its weight spread on the far half of the atoms, so shallow, hydrogen-like levels are missing, and such a donor or acceptor shows as charged across the gap. Nor is one in which the host breaks down at an extreme charge, by joining its anions with more holes than the parts bring or by further atoms leaving their sites, though most that have a milder charge's shape do count, as do most pairs with v_O at +2. Such states weren't searched in full. A state's energy is its cell's less the perfect cell's, with its electrons exchanged at the valence band's top and no reservoir for its atoms. Its nearest atoms are in Å from its middle. An atom's moment is the spin in its share of the cell, which can be a neighbour's dangling bond's. A small v is a vacancy.", "notes_with_values_in_HSE06_unless_they_name_another_method": ["Some of these results are doubtful; see the notes after them."], "band_gap_eV": {"HSE06": 5.55, "PBE0": 6.3, "r2SCAN": 4.79}, "binding_energies": {"at_fixed_charge": [{"reaction": "C_B(+1) + C_N(0) → C_B–C_N(+1)", "binding_eV": {"HSE06": 1.01, "PBE0": 1.0, "r2SCAN": 1.1, "r2SCAN_in_the_large_cell": 1.13}}, {"reaction": "C_B(+1) + C_N(-1) → C_B–C_N(0)", "binding_eV": {"HSE06": 2.87, "PBE0": 2.87, "r2SCAN": 2.85, "r2SCAN_in_the_large_cell": 2.95}}, {"reaction": "C_B(0) + C_N(-1) → C_B–C_N(-1)", "binding_eV": {"HSE06": 1.16, "PBE0": 1.15, "r2SCAN": 1.19, "r2SCAN_in_the_large_cell": 1.26}}], "by_fermi_level_in_HSE06": [{"fermi_level": "the valence band's top", "reaction": "C_B(+1) + C_N(+1) + e⁻ → C_B–C_N(+1)", "binding_eV": {"HSE06": 0.94}}, {"fermi_level": "mid-gap", "reaction": "C_B(+1) + C_N(-1) → C_B–C_N(0)", "binding_eV": {"HSE06": 2.87}}, {"fermi_level": "the conduction band's bottom", "reaction": "C_B(-1) + C_N(-1) → C_B–C_N(-1) + e⁻", "binding_eV": {"HSE06": 1.0}}], "between_neutral_defects_in_HSE06": {"binding_eV": {"HSE06": 4.06}, "with_their_carriers_in_the_crystal": []}, "further_apart_in_r2SCAN": {"charge": 0, "about": "Some pairings beyond nearest neighbours, on the nearest pair's kinds of site, each relaxed once at its spin, with no search. A negative energy means that it's bound more strongly.", "pairings": [{"sites_apart_Å": 2.89, "energy_above_the_nearest_pair_eV": {"r2SCAN": 1.74}}, {"sites_apart_Å": 3.33, "energy_above_the_nearest_pair_eV": {"r2SCAN": 2.24}}]}}, "stable_charges_in_HSE06": [1, 0, -1], "charge_transition_levels": [{"transition": "(+1/0)", "above_valence_band_eV": {"HSE06": 0.57, "PBE0": 0.94, "r2SCAN": 0.18, "r2SCAN_in_the_large_cell": 0.16}, "below_conduction_band_in_HSE06_eV": 4.98}, {"transition": "(0/-1)", "above_valence_band_eV": {"HSE06": 5.33, "PBE0": 5.73, "r2SCAN": 4.72, "r2SCAN_in_the_large_cell": 4.67}, "below_conduction_band_in_HSE06_eV": 0.22}], "parts_alone": {"C_B": {"stable_charges_in_HSE06": [1, 0, -1], "charge_transition_levels": [{"transition": "(+1/0)", "above_valence_band_eV": {"HSE06": 3.63, "PBE0": 4.0, "r2SCAN": 3.06, "r2SCAN_in_the_large_cell": 2.97}, "below_conduction_band_in_HSE06_eV": 1.92}, {"transition": "(0/-1)", "above_valence_band_eV": {"HSE06": 5.39, "PBE0": 5.77, "r2SCAN": 4.78, "r2SCAN_in_the_large_cell": 4.77}, "below_conduction_band_in_HSE06_eV": 0.16}]}, "C_N": {"stable_charges_in_HSE06": [1, 0, -1], "charge_transition_levels": [{"transition": "(+1/0)", "above_valence_band_eV": {"HSE06": 0.07, "PBE0": 0.4, "r2SCAN": -0.17, "r2SCAN_in_the_large_cell": -0.15}, "below_conduction_band_in_HSE06_eV": 5.48}, {"transition": "(0/-1)", "above_valence_band_eV": {"HSE06": 2.43, "PBE0": 2.81, "r2SCAN": 1.93, "r2SCAN_in_the_large_cell": 1.98}, "below_conduction_band_in_HSE06_eV": 3.12}]}}, "states": [{"method": "HSE06", "charge": 2, "stable_for_fermi_levels_eV": null, "net_spin_μB": 0, "structure": "One C lies on a 3-fold site of B, with 2 N at 1.36 Å and 1 C at 1.44 Å. One C lies on a 3-fold site of N, with 1 C at 1.44 Å and 2 B at 1.54 Å. Those two atoms are 1.44 Å apart.", "energy_eV": {"HSE06": 43.139}, "of_which_Kumagai_Oba_correction_eV": 1.148}, {"method": "HSE06", "charge": 1, "stable_for_fermi_levels_eV": [0.0, 0.57], "net_spin_μB": 1, "structure": "One C lies on a 3-fold site of B, with 2 N at 1.36 Å and 1 C at 1.43 Å. One C lies on a 3-fold site of N, with 1 C at 1.43 Å and 2 B at 1.54 Å. Those two atoms are 1.43 Å apart. Its largest moments, in μB, are 0.54 on C.", "energy_eV": {"HSE06": 42.206}, "of_which_Kumagai_Oba_correction_eV": 0.327, "nearest_atoms": ["C -0.62 0.36 0.00", "C 0.62 -0.36 0.00", "N -1.79 -0.34 0.00", "N -0.60 1.72 0.00", "B 1.97 0.38 0.00", "B 0.66 -1.90 0.00"]}, {"method": "HSE06", "charge": 0, "stable_for_fermi_levels_eV": [0.57, 5.33], "net_spin_μB": 0, "structure": "One C lies on a 3-fold site of B, with 1 C at 1.37 Å and 2 N at 1.40 Å. One C lies on a 3-fold site of N, with 1 C at 1.37 Å and 2 B at 1.51 Å. Those two atoms are 1.37 Å apart.", "energy_eV": {"HSE06": 42.781}, "of_which_Kumagai_Oba_correction_eV": 0, "nearest_atoms": ["C -0.59 0.34 0.00", "C 0.59 -0.34 0.00", "N -0.61 1.74 0.00", "N -1.81 -0.34 0.00", "B 0.63 -1.85 0.00", "B 1.92 0.38 0.00"]}, {"method": "HSE06", "charge": -1, "stable_for_fermi_levels_eV": [5.33, 5.55], "net_spin_μB": 1, "structure": "One C lies on a 3-fold site of B, with 1 C at 1.40 Å and 2 N at 1.42 Å. One C lies on a 3-fold site of N, with 1 C at 1.40 Å and 2 B at 1.48 Å. Those two atoms are 1.40 Å apart. Its largest moments, in μB, are 0.44 on C.", "energy_eV": {"HSE06": 48.114}, "of_which_Kumagai_Oba_correction_eV": 0.326, "nearest_atoms": ["C -0.61 0.35 0.00", "C 0.61 -0.35 0.00", "N -1.84 -0.35 0.00", "N -0.61 1.77 0.00", "B 1.91 0.35 0.00", "B 0.65 -1.83 0.00"]}], "search": {"charges_tried": [-2, -1, 0, 1, 2], "r2SCAN_relaxations_in_the_small_cell": 213, "r2SCAN_relaxations_in_the_main_cell": 8, "HSE06_relaxations": 8}, "host_crystal": {"lattice": "measured (Wyckoff, Crystal Structures, volume 1, 1963), with the atoms relaxed in r²SCAN", "primitive_cell_Å": ["2.5040 0.0000 0.0000", "-1.2520 2.1685 0.0000", "0.0000 0.0000 6.6610"], "atoms_Å": ["B 0.0000 1.4457 1.6652", "B 1.2520 0.7228 4.9958", "N 0.0000 1.4457 4.9958", "N 1.2520 0.7228 1.6652"], "static_permittivity_in_r2SCAN_xx_yy_zz": [6.2, 6.2, 3.1], "supercells": {"small": {"atoms": 96, "nearest_image_Å": 10}, "main": {"atoms": 168, "nearest_image_Å": 12.8, "matrix": [[-2, 3, -1], [-2, 3, 1], [5, 3, -1]], "k_point": [0.23, 0.27, 0.25]}, "large": {"atoms": 344, "nearest_image_Å": 15.9}}}, "notes_on_the_results": {"notes_with_values_in_HSE06_unless_they_name_another_method": ["No state of C_B–C_N(-2) was found, as each relaxation that ended had changed it into other defects or distorted the whole cell.", "No state of C_B(-2) was found, as each relaxation that ended had changed it into other defects or distorted the whole cell."]}, "run_times": ["search of many r²SCAN relaxations, four at a time, in the small cell, 10 runs (96 atoms): 58 to 977 s each on 16 vCPUs (AMD EPYC).", "r²SCAN relaxation, in the main cell, 11 runs: 33 to 95 s each on 8 vCPUs (AMD EPYC).", "HSE06 band edges, in the primitive cell (4 atoms): 6 s on 32 vCPUs (AMD EPYC).", "r²SCAN band edges, in the primitive cell, 2 runs (4 atoms): 7 s each on 32 vCPUs (AMD EPYC).", "HSE06 relaxation, in the main cell, 9 runs: 5 to 13 s each on one H100.", "HSE06 relaxation, in the main cell, which ended unfinished: 19 s on one H100.", "r²SCAN relaxation, in the large cell, 4 runs: 4 to 6 s each on one H100.", "PBE0 relaxation, in the main cell, 4 runs: 5 to 7 s each on one H100.", "PBE0 band edges, in the primitive cell (4 atoms): 7 s on 32 vCPUs (AMD EPYC)."]}